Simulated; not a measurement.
{"formula": "Zr6AuSb2", "space_group": "P-62m", "property": "plasma frequency and Fermi velocity", "method": {"name": "r²SCAN", "program": "The DFT code and BoltzTraP2 26.3.1", "known_error": "In our tests on 28 metals, its plasma frequencies missed the measured ones by 13% in the median and were mostly too high, most of all in the magnets Fe and FeSn, at 1.7 and 2.6 times the measured."}, "notes": ["BoltzTraP2 interpolated the bands from 108 irreducible k-points. The sums over the Fermi surface are at 300 K, without spin–orbit coupling. The plasma frequency is Drude's, unscreened. All electrons are taken to have one mean free path λ, which isn't calculated. Correlations that make electrons heavier are left out."], "values": {"plasma_frequency_eV": 2.88, "rms_fermi_velocity_1e5_m_per_s": 3.41, "resistivity_times_mean_free_path_1e-16_ohm_m2": 20.9, "lowest_plasma_frequency_eV": 1.53, "highest_plasma_frequency_eV": 4.5, "resistivity_times_mean_free_path_along_best_axis_1e-16_ohm_m2": 8.74, "resistivity_times_mean_free_path_along_worst_axis_1e-16_ohm_m2": 68.4}, "structure": {"cell": {"a": 7.812, "c": 3.8}, "sites": [["Zr", "3f", 0.407, 0, 0], ["Zr", "3g", 0.7464, 0, 0.5], ["Au", "1a", 0, 0, 0], ["Sb", "2d", "1/3", "2/3", 0.5]], "relaxed_in": "r²SCAN", "starting_structure": "a calculated one from the Alexandria database"}, "ground_state": {"method": "r²SCAN", "program": "dft", "energy_above_hull_meV_per_atom": 0, "magnetic_order": "none"}, "notes_on_the_results": {"notes": ["The plasma frequency is 1.53 eV in the ab plane and 4.50 along c, with a root mean square of 2.88. On their own k-mesh, these sums have 0.61 states per eV and atom at the Fermi level.", "The resistivity times λ is 68.4 × 10⁻¹⁶ Ω m² in the ab plane and 8.74 along c, with a harmonic mean of 20.9."]}, "run_times": {"this_property": ["r²SCAN single point with band energies (9 atoms, 275 k-points, bands at 49 k-points): 21 s on 4 vCPUs (AMD EPYC).", "r²SCAN single point with band energies, 2 runs (9 atoms, 275 k-points): 16 s (bands at 108 k-points) and 21 s (bands at 320 k-points) on 16 vCPUs (AMD EPYC).", "BoltzTraP2, band interpolation and Boltzmann transport, 2 runs (9 atoms): 2 s (10 bands, 49 irreducible k-points) and 3 s (8 bands, 108 irreducible k-points) on 4 vCPUs (AMD EPYC).", "Together these used 12 vCPU-minutes."]}}